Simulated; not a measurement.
{"formula": "BaGd2CuO5", "space_group": "Pnma", "property": "altermagnetism and spin splitting", "method": {"name": "r²SCAN+U (U = 3 eV on Cu)", "program": "dft", "known_error": "Its classing of a given order agreed with a second analysis for all 137 antiferromagnets in our tests, so it is as sure as the calculated order and structure."}, "notes": ["The remaining notes are on the crystal's structure and ground state.", "In our tests on ten oxides and oxychlorides of divalent Cu, the gap in r²SCAN with a U missed measured ones by 0.4 eV on average, and was from 1.0 too narrow to 0.4 too wide.", "r²SCAN+U can choose the wrong magnetic order, or give one to a crystal that really has none."], "caution": "The crystal's structure or ground state is in some doubt; see the notes after the results.", "structure": {"cell": {"a": 12.294, "b": 5.725, "c": 7.236}, "sites": [["Ba", "4c", 0.0945, 0.25, 0.0692], ["Gd", "4c", 0.2117, 0.25, 0.6145], ["Gd", "4c", 0.426, 0.25, 0.8953], ["Cu", "4c", 0.34, 0.25, 0.2854], ["O", "4c", 0.401, 0.25, 0.5781], ["O", "8d", 0.0673, 0.5095, 0.6672], ["O", "8d", 0.2278, 0.0068, 0.3524]], "relaxed_in": "r²SCAN+U (U = 3 eV on Cu)", "starting_structure": "a calculated one from the Materials Project"}, "values": {"is_altermagnet": false, "largest_spin_moment_within_a_sphere_μB": 6.87, "best_other_order_less_best_altermagnet_meV_per_magnetic_atom": -1.8}, "ground_state": {"method": "r²SCAN+U", "program": "dft", "energy_above_hull_meV_per_atom": 0, "magnetic_order": "antiferromagnetic"}, "notes_on_the_results": {"notes": ["In the calculated order, Cu spins are parallel out to 5.73 Å, and opposed in all of the Cu–Cu pairs at 5.77 Å and in all at 6.17 Å. In the calculated order, Gd spins are opposed in all of the Gd1–Gd2 pairs at 3.33 Å and in none at 3.51 Å. An element's sites are numbered as they come in the structure. The real crystal's pattern can be another.", "It isn't an altermagnet, since an inversion takes one spin's atoms to the other's, which makes the two spins' bands the same at every k-point. Of the orders that were searched, the best altermagnet lies 1.8 meV per Gd or Cu atom higher. That compares the best order of each sort on the structure and k-points of the search's rougher runs, and so leaves out what each gains by relaxing.", "The remaining notes are on the crystal's structure and ground state.", "In rougher runs, whose k-points may differ, another magnetic order lies only 1.2 meV per Gd or Cu atom above the one that is given, and has a gap in r²SCAN+U that is about 0.5 eV narrower."]}}